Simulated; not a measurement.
{"formula": "IrCuSn4", "space_group": "I4_1/amd", "property": "plasma frequency and Fermi velocity", "method": {"name": "r²SCAN", "program": "The DFT code and BoltzTraP2 26.3.1", "known_error": "In our tests on 28 metals, its plasma frequencies missed the measured ones by 13% in the median and were mostly too high, most of all in the magnets Fe and FeSn, at 1.7 and 2.6 times the measured."}, "notes": ["BoltzTraP2 interpolated the bands from 528 irreducible k-points. The sums over the Fermi surface are at 300 K, without spin–orbit coupling. The plasma frequency is Drude's, unscreened. All electrons are taken to have one mean free path λ, which isn't calculated. Correlations that make electrons heavier are left out.", "The remaining notes are on the crystal's structure and ground state.", "r²SCAN puts grey tin, the reference for Sn, about 0.1 eV per atom too far below white tin, the metal (against the real difference in Mehl et al., arXiv:2010.07168). So a metal's formation energy can be about 0.1 eV too high for each Sn atom, as our fit to measured intermetallics also finds, with a wide scatter. That changes its energy above the hull only where elemental Sn is a competing phase."], "values": {"plasma_frequency_eV": 4.61, "rms_fermi_velocity_1e5_m_per_s": 7.51, "resistivity_times_mean_free_path_1e-16_ohm_m2": 18.5, "lowest_plasma_frequency_eV": 4.6, "highest_plasma_frequency_eV": 4.61, "resistivity_times_mean_free_path_along_best_axis_1e-16_ohm_m2": 18.4, "resistivity_times_mean_free_path_along_worst_axis_1e-16_ohm_m2": 18.7}, "structure": {"origin_choice": 2, "cell": {"a": 6.368, "c": 12.831}, "sites": [["Ir", "4a", 0, 0.75, 0.125], ["Cu", "4b", 0, 0.25, 0.375], ["Sn", "16f", 0.2513, 0, 0]], "relaxed_in": "r²SCAN", "starting_structure": "a calculated one from the Alexandria database"}, "ground_state": {"method": "r²SCAN", "program": "dft", "energy_above_hull_meV_per_atom": 46, "magnetic_order": "none"}, "notes_on_the_results": {"notes": ["The plasma frequency is 4.61 eV in the ab plane and 4.60 along c, with a root mean square of 4.61. On their own k-mesh, these sums have 0.31 states per eV and atom at the Fermi level.", "The resistivity times λ is 18.4 × 10⁻¹⁶ Ω m² in the ab plane and 18.7 along c, with a harmonic mean of 18.5."]}, "run_times": {"this_property": ["r²SCAN single point with band energies (12 atoms, 200 k-points, bands at 38 k-points): 35 s on 4 vCPUs (Intel Xeon).", "r²SCAN single point with band energies, 6 runs (12 atoms, 200 k-points): from 13 s (bands at 89 k-points) to 55 s (bands at 320 k-points) on 16 vCPUs (Intel Xeon), summing to 3.9 min.", "BoltzTraP2, band interpolation and Boltzmann transport, 4 runs (12 atoms, 6 bands): from 6 s (38 irreducible k-points) to 12 s (528 irreducible k-points) on 4 vCPUs (AMD EPYC), summing to 37 s.", "Together these used 66 vCPU-minutes."]}}